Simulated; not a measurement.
{"formula": "AuSb2Te", "space_group": "R-3m", "property": "plasma frequency and Fermi velocity", "method": {"name": "r²SCAN+rVV10", "program": "The DFT code and BoltzTraP2 26.3.1", "known_error": "In our tests on 28 metals, its plasma frequencies missed the measured ones by 13% in the median and were mostly too high, most of all in the magnets Fe and FeSn, at 1.7 and 2.6 times the measured."}, "notes": ["BoltzTraP2 interpolated the bands from 1513 irreducible k-points. The sums over the Fermi surface are at 300 K, without spin–orbit coupling. The plasma frequency is Drude's, unscreened. All electrons are taken to have one mean free path λ, which isn't calculated. Correlations that make electrons heavier are left out."], "values": {"plasma_frequency_eV": 8.86, "rms_fermi_velocity_1e5_m_per_s": 12.6, "resistivity_times_mean_free_path_1e-16_ohm_m2": 8.2, "lowest_plasma_frequency_eV": 8.42, "highest_plasma_frequency_eV": 9.67, "resistivity_times_mean_free_path_along_best_axis_1e-16_ohm_m2": 6.98, "resistivity_times_mean_free_path_along_worst_axis_1e-16_ohm_m2": 8.99}, "structure": {"cell": {"a": 4.167, "c": 20.933}, "sites": [["Au", "3a", 0, 0, 0], ["Sb", "6c", 0, 0, 0.264], ["Te", "3b", 0, 0, 0.5]], "relaxed_in": "r²SCAN+rVV10", "starting_structure": "a calculated one from the Alexandria database"}, "ground_state": {"method": "r²SCAN+rVV10", "program": "dft", "energy_above_hull_meV_per_atom": 60, "magnetic_order": "none"}, "notes_on_the_results": {"notes": ["The plasma frequency is 8.42 eV in the ab plane and 9.67 along c, with a root mean square of 8.86. On their own k-mesh, these sums have 0.49 states per eV and atom at the Fermi level.", "The resistivity times λ is 8.99 × 10⁻¹⁶ Ω m² in the ab plane and 6.98 along c, with a harmonic mean of 8.20.", "The remaining notes are on the crystal's structure and ground state.", "The crystal's relaxation began in space group C2/m with 4 atoms in the primitive cell, and ended within 0.03 Å of the higher symmetry of space group R-3m."]}, "run_times": {"this_property": ["r²SCAN+rVV10 single point with band energies, 2 runs (4 atoms, 500 k-points): 11 s (bands at 98 k-points) and 12 s (bands at 213 k-points) on 4 vCPUs (AMD EPYC).", "r²SCAN+rVV10 single point with band energies, 5 runs (4 atoms, 500 k-points): from 6 s (bands at 320 k-points) to 11 s (bands at 1,513 k-points) on 16 vCPUs (AMD EPYC), summing to 38 s.", "BoltzTraP2, band interpolation and Boltzmann transport, 4 runs (4 atoms, 4 bands): from 10 s (213 irreducible k-points) to 21 s (1,513 irreducible k-points) on 4 vCPUs (AMD EPYC), summing to 52 s.", "Together these used 15 vCPU-minutes."]}}